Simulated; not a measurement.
{"formula": "Pd2RhO6", "space_group": "P4_2/mnm", "property": "relaxed structure and formation energy", "method": {"name": "r²SCAN", "program": "dft", "known_error": "On oxides and halides in our tests, it missed measured formation enthalpies by 0.07 eV per atom and volumes by 1% on average. Its competing phases and elements may have used any of our builds. Put on one zero, their energies agreed within 0.13 meV per atom in nine of ten, but about one magnetic run in fifty ended in another state."}, "notes": ["A learned potential took the relaxation's first steps, and DFT finished it. No distortion of lower symmetry was looked for, except any that an order of spins or orbitals brings, so the crystal may be unstable against one.", "The hull is built from a list of measured and predicted phases of these elements, in the same method. Most of those were relaxed by a learned potential and then loosely by DFT, which in a few left the potential's cell as it was.", "In our tests the cohesive energies of 22 transition metals missed by 0.4 eV per atom on average, and a compound carries its elements' errors in proportion.", "The states at the Fermi level are averaged over about 0.1 eV.", "A label such as O1 counts that element's sites, in the structure's order.", "The formation energy is relative to fcc Pd (ferromagnetic in r²SCAN, unlike the real metal; the moments lower that metal by about 10 meV per Pd atom), fcc Rh and O₂ molecules.", "Our list of phases has no other structure of this formula, so none was compared.", "Without a U, r²SCAN can turn an insulating oxide or halide with moments into a metal.", "The calculation leaves out spin–orbit coupling, which is strong on Rh, and can change or remove the moments, and with them the order and any gap.", "r²SCAN can give a metal moments that are too large, or that the real one lacks, and can choose the wrong order."], "caution": "Some of these results are doubtful; see the notes after them.", "values": {"formation_energy_eV_per_atom": -0.586, "energy_above_hull_meV_per_atom": 31, "cohesive_energy_eV_per_atom": 4.0, "band_gap_eV": 0.0, "states_at_fermi_level_per_eV_per_atom": 0.38, "unenhanced_sommerfeld_coefficient_mJ_per_K2_per_mol_of_atoms": 0.9, "density_g_per_cm3": 7.14, "volume_Å3_per_atom": 10.64, "magnetic_order": "ferromagnetic", "kind_of_order_is_decided_in_this_method": false, "net_moment_μB_per_formula_unit": 1.62, "dimensions_of_bonding": 3, "is_polar": false, "nearest_neighbours_Å": {"Rh–O": 1.93, "Pd–O": 1.97}, "neighbours": {"Pd": "6 O (2 at 1.97, 2 at 1.99 and 2 at 2.01 Å) [PdO₆ octahedron, angles 76 to 103°]", "Rh": "6 O (2 at 1.93 and 4 at 1.97 Å) [RhO₆ octahedron, angles 77 to 103°]", "O1": "1 Rh at 1.93 Å and 2 Pd at 2.01 Å", "O2": "1 Rh at 1.97 Å and 2 Pd at 1.97 and 1.99 Å"}, "shortest_distances_of_other_pairs_Å": {"Pd–Rh": 3.12, "Pd–Pd": 3.13}, "lowest_mixture_of_other_formulas": [{"formula": "PdO2", "space_group": "Pnnm", "share_of_atoms": 0.667, "formation_energy_eV_per_atom": -0.449, "structure_is_by_analogy": true}, {"formula": "RhO2", "space_group": "P4_2/mnm", "share_of_atoms": 0.333, "formation_energy_eV_per_atom": -0.956, "structure_is_from": "the Materials Project"}], "energy_above_that_mixture_meV_per_atom": 31}, "structure": {"cell": {"a": 4.519, "c": 9.377}, "sites": [["Pd", "4e", 0, 0, 0.333], ["Rh", "2a", 0, 0, 0], ["O", "4f", 0.3026, 0.3026, 0], ["O", "8j", 0.3087, 0.3087, 0.3349]], "relaxed_in": "r²SCAN", "before_relaxation": {"source": "a calculated one from the Alexandria database", "space_group": "P4_2/mnm", "cell": {"a": 4.591, "c": 9.557}, "sites": [["Pd", "4e", 0, 0, 0.3332], ["Rh", "2a", 0, 0, 0], ["O", "4f", 0.3028, 0.3028, 0], ["O", "8j", 0.3092, 0.3092, 0.3355]]}}, "notes_on_the_results": {"notes": ["Through its 6 O, Pd shares edges with 1 Pd and 1 Rh, and corners with 4 Pd (Pd–O–Pd 127°) and 4 Rh. Through its 6 O, Rh shares edges with 2 Pd, and corners with 8 Pd.", "The magnetic order is undecided, since the lowest states are too close to rank with confidence."]}, "run_times": {"relaxation_and_ground_state": ["The learned potential PET-MAD, first guess at the structure, which DFT may not use (18 atoms): 12 s on 4 vCPUs (AMD EPYC).", "r²SCAN single point, 5 runs (18 atoms): from 11 s (144 k-points, light settings) to 21 s (144 k-points, spin-polarised, light settings) on 4 vCPUs, summing to 84 s.", "r²SCAN single point, 14 runs (spin-polarised): from 8 s (18 atoms, 144 k-points, light settings) to 64 s (72 atoms, 64 k-points, light settings) on 16 vCPUs (AMD EPYC), summing to 4.5 min.", "r²SCAN relaxation, 5 runs (spin-polarised): from 16 s (18 atoms, 196 k-points, 5 steps) to 58 s (36 atoms, 256 k-points, 5 steps) on 16 vCPUs (AMD EPYC), summing to 2.6 min.", "r²SCAN single point with band energies (18 atoms, 512 k-points, bands at 126 k-points, spin-polarised): 29 s on 16 vCPUs (AMD EPYC).", "Together these used 2.1 vCPU-hours."]}}